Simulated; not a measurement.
{"material": "amorphous SiO₂/largely crystalline HfO₂ with an oxide layer of Tc, at 10.9×10¹⁴ cations/cm²", "family": "thinner and thicker dipole layers between amorphous silica and largely crystalline hafnia", "design": {"dopant": "Tc", "codopant": null, "share": 50, "cations": 12}, "added_cations_1e14_per_cm2": {"Tc": 10.88}, "method": "Learned potentials made this structure. NEP89 quenched the two films, and PET-MAD relaxed them, and then, with every mass set to 25 u, melted the middle of the stack at 5000 K, held it at 3200 K for 4.5 ps, cooled it to 1400 K in 9 ps and then to 100 K, and relaxed it. r²SCAN at 500 eV (PAW, Γ point, dipole correction) then relaxed it for up to 12 steps, towards 0.12 eV/Å. Atoms tagged 0 stayed where the potentials put them, and those tagged 2 moved as one body. The undoped stacks' and crystalline oxides' values were calculated beforehand in the DFT code, with the same PAW files. A threshold shift is the vacuum step of a blank, which is the same stack with a layer of HfO₂, less this stack's. In trials with Tc alone, at eight cations a cell, no chain of bonds joined the silica to the hafnia in 8 of 11 cells. The shift of such a cell is that of two separate faces with the oxide between them, and not of a bonded gate stack. The blank's layer has as many cations as this one. What HSE06 adds to the blank is taken from a blank with eight. No cell was tested for whether bonds still join the silica to the hafnia.", "check_against_measurements": {"summary": "At these doses this method failed its check, on La, Al and Y. With 4 cations their shifts from the blank were 0.165 V off (root mean square), where predicting no shift gives 0.166, and with 12 they were 0.37 V off, against 0.29. From the stack with no layer, which wasn't the check's zero, they were 0.05 and 0.20 V off. At both doses the three came out in the measured order, and differences between them were 0.04 and 0.31 V off, against 0.26 and 0.47 for predicting none. The measured values were interpolated or scaled from other doses. The other elements, and the gap, thickness and energy, are unchecked.", "properties": {}}, "limits": "There is no silicon channel, gate metal or fixed charge, and the layer was put at the interface by hand. The potentials have no explicit long-range electrostatics. PET-MAD's energies favour large dipoles more than r²SCAN's do, so it probably exaggerates differences between layers. The slab's free faces can set its gap. The melt's height is fixed by an assumed volume for each oxide, which the added thickness mostly repeats.", "zero_of_the_shifts": "The blank only adds HfO₂ to HfO₂, which should shift nothing, yet its vacuum step lies 0.41 ± 0.05 V from that of the stack with no layer, for an unknown cause. So the zero of these shifts is unsure by about that much, and those from the blank were mostly more negative than the measured ones.", "failed": "Only 38 of the 128 cells gave a value, which is too few for a fair mean. Left out: 55 because the gap was under 0.2 eV; 34 because two atoms came too close in each of three melts; 1 because an atom of the melt reached an outer face.", "run_times": ["melt and quench of 2 cells with the learned potential PET-MAD, 64 runs (198 atoms): 2,517 to 8,341 s each on 4 vCPUs (AMD EPYC, Intel Xeon).", "r²SCAN relaxation, 91 runs (198 atoms): 390 to 1,770 s each on 16 vCPUs (AMD EPYC, Intel Xeon).", "HSE06 single point (198 atoms): 1,706 s on 16 vCPUs (AMD EPYC).", "r²SCAN relaxation, 2 runs (198 atoms): 1,779 to 1,845 s each on 16 vCPUs (AMD EPYC, Intel Xeon)."]}